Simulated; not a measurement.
{"formula": "Hf2MoAu", "space_group": "P4/mmm", "property": "optical response and colour of a metal", "method": {"name": "r²SCAN", "program": "dft", "known_error": "In our tests on 21 metals, its reflectance near 633 nm missed the measured one by 4 percentage points in the median, but by 19 to 28 in copper, TiN and AuAl₂, and in an earlier test by 38 in VN."}, "notes": ["The spectrum is that of independent particles, without local fields or spin–orbit coupling. The free electrons' damping isn't calculated, but taken as 0.1 eV. The transitions between bands are smeared by 0.1 eV, and their lifetimes, which would smooth peaks and dips, are left out.", "A reflectance is a flat surface's at normal incidence, and the colour is that of its mirror reflection in daylight. They and ε are means over polarisations. The film is free-standing and has that mean ε, and the sunlight is AM1.5G. The sphere is far smaller than the wavelength, and a value for a range is a mean over photon energy. The dip is the lowest clear local minimum from 390 to 750 nm, and its place is only rough.", "r²SCAN puts the filled d bands of Au too high, so any transitions from them begin too low, in a true metal by some tenths of an eV.", "The lowest plasmon is taken as the first energy at which ε₁ rises through zero with an ε₂ under 2, or under 5 if that zero is sharp. The strongest peak of energy loss can lie far higher. Over 8 eV ε₁ often grazes zero, so the plasmon can be many eV wide, and another zero could have counted. Its energy hasn't been tested against measurement."], "structure": {"cell": {"a": 3.383, "c": 6.543}, "sites": [["Hf", "2g", 0, 0, 0.2351], ["Mo", "1c", 0.5, 0.5, 0], ["Au", "1d", 0.5, 0.5, 0.5]], "relaxed_in": "r²SCAN", "starting_structure": "a calculated one from the Open Quantum Materials Database"}, "values": {"unscreened_plasma_energy_of_free_electrons_eV": 4.9, "least_unscreened_plasma_energy_over_polarisations_eV": 4.72, "polarisation_of_plasmon_and_onset": "none, as they are those of the mean ε", "lowest_plasmon_eV": 13.98, "interband_onset_eV": null, "reflectance_percent": {"450 nm": 48, "550 nm": 47, "633 nm": 47, "650 nm": 48}, "permittivity_at_633_nm": {"ε1": 3.5, "ε2": 17}, "dip_in_reflectance": {"wavelength_nm": 580, "reflectance_percent": 46}, "interband_ε2": {"0.5 eV": 62, "0.75 eV": 36, "1 eV": 22, "1.25 eV": 21, "1.5 eV": 17, "2 eV": 16, "3 eV": 19, "5 eV": 10}, "colour_CIELAB": {"L*": 74, "a*": -1, "b*": -1, "C*": 1}, "sunlight_absorbed_by_an_opaque_piece_percent": 44, "daylight_through_a_10_nm_film_percent": 26, "width_of_hyperbolic_range_eV": 0.0, "absorption_of_a_small_sphere_in_water_um2_per_um3": {"400 to 700 nm": 12, "700 to 1350 nm": 6.9}, "mean_interband_ε2_from_800_to_2500_nm": 29}, "ground_state": {"method": "r²SCAN", "program": "dft", "energy_above_hull_meV_per_atom": 0, "magnetic_order": "none"}, "notes_on_the_results": {"notes": ["The free electrons' plasma energy is 4.90 eV (5.0 across c and 4.7 along c). The mean ε₁ first rises through zero at 1.53 eV, but with an ε₂ of 17 that is too damped to count as a plasmon. The lowest zero that is sharp, or has little loss, is the plasmon at 13.98 eV.", "The mean ε₂ of the transitions between bands is already over 1 at 0.3 eV, the lowest energy that is looked at, so no onset is given. A clear window, in which it stays under 1 just above the plasmon, is looked for only where the plasmon lies under 5 eV.", "At 633 nm, by axis, ε is 2.2 + 20i across c and 6.2 + 11i along c. Depending on the polarisation, it reflects 52% across c and 39% along c, a contrast of 13 points.", "The absorption of a small sphere of it in water has no strong, clear peak between 0.5 and 5 eV, but rises to 48 μm² per μm³ by 5 eV. The sphere's plasmon needs ε₁ near −3.5 and a small ε₂.", "From 3.49 eV to 3.76 eV, ε₁ is negative for one polarisation and positive for another, and that is the widest of several such stretches. But to count as hyperbolic it has to be larger in size than ε₂ in both, and no such range is 0.05 eV wide. Within that stretch it comes nearest at 3.56 eV, where ε is −1.1 + 18i across c and 1.1 + 17i along c."]}, "run_times": {"this_property": ["r²SCAN single point with independent-particle optics (4 atoms, 810 k-points, 405-point k-mesh for the optics, 82 bands, k·p interpolation between the k-points): 36 s on 4 vCPUs (AMD EPYC)."]}}